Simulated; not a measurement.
{"fragment": "HfHCp(NH)Cl", "formula": "HfC5H7NCl", "abbreviations": {"Cp": "cyclopentadienyl, C5H5"}, "face": "HfN(100)", "about": "Part of a network of reactions for the thermal atomic layer deposition of HfN on itself. The slab was cut from the crystal at rev-vdW-DF2's lattice (a = 4.529 Å), and is 6.9 Å thick, with its lowest 50% of atoms held and Hf and N outermost. In rev-vdW-DF2 it had the lowest surface energy of 6 endings with the film's own formula, of 6 low-index faces that aren't polar, each in its smallest cell. In rev-vdW-DF2's tests of this slab with Cl, CO and an adatom, a finer k-mesh than the energies' moved an energy of adsorption by up to 0.02 eV (1.1%), a wider cell (where the site was the same) by 0.01 eV (0.6%), and more held layers by 0.07 eV (3.0%), where the percentages are of those energies' mean size. Its low work function can bring the program's warning of density in the vacuum, but 7.5 Å more vacuum moved the energies of NH₃, NH₂ and Br by at most 0.001 eV (0.1% of their binding). Vibrations are taken on a rigid slab, so by the reduced mass the stretch of a bond to one of its N, other than H's, can be a quarter or more too low.", "method": "Plane-wave PAW DFT. rev-vdW-DF2 made the structures and vibrations, from starts that learned potentials proposed, and r²SCAN+rVV10, optB88-vdW and RPBE are single points on those structures. optB88-vdW is close kin to rev-vdW-DF2, so their agreement shows little, and RPBE has no dispersion, so it binds large fragments too weakly. A star marks what is adsorbed. Each fragment is alone in its cell on a clean face, where a film that grows is crowded and rough. Energies are electronic, with no zero-point energy unless they say so. The slab is Hf40N40, with its lowest 40 atoms held, in a cell of 1.03 nm² by 25 Å, with a dipole correction. Its k-mesh is 2×2 shifted for structures and 3×3 for energies, which are extrapolated from a Gaussian smearing of 0.2 eV. Each energy had a search for lower electronic states. rev-vdW-DF2's also tested for a magnet, and the other methods have spin only where it found one. Free molecules and solids were relaxed in rev-vdW-DF2 too, in cells and meshes of their own, and each method has one cutoff for them and the slab. Atoms count as bonded within 1.22 times the sum of their covalent radii plus 0.1 Å, and hollows of different stacking aren't told apart. Wavenumbers are with the slab held still, so by the reduced mass the stretch of a bond to one of its atoms is too low, by up to about half where that atom is much the lighter.", "search": "The learned potential PET-MAD relaxed 112 starts, which were made by docking it at random sites. It then tried 96 changes to the lowest. Another learned potential relaxed 144 more starts. DFT relaxed 5 of the proposed structures.", "known_errors": ["Against 9 binding energies of H, O and small molecules on Ru, Rh and Ir, derived from measurements, the mean absolute error was 0.33 eV (29% of the mean size) in rev-vdW-DF2, 0.49 (43%) in r²SCAN+rVV10, 0.33 (29%) in optB88-vdW and 0.29 (25%) in RPBE. In rev-vdW-DF2, all of them were too strong. RPBE's error is mostly that of NH₃ and two alkanes, which it binds too weakly or not at all. In rev-vdW-DF2, 7 differences between them of over 0.2 eV (0.61 on average) were 25% off, and 100% had the right sign. So rev-vdW-DF2 missed our pass mark (0.2 eV and 25%, with differences under 50% off and 85% right in sign). Trends between faces are barely tested. No measured case had a halogen, a precursor or a large ligand, or was on Mo or a compound.", "In all 26 whole reactions that were checked against tabulated enthalpies (of metal halides, carbonyls and RuO₄), all four methods put the way from the gaseous precursor to the film too far uphill, by a mean 1.6 to 1.9 eV a molecule (47% to 57% of the mean size). Their spread doesn't show this error, and how it's shared among the steps is unknown.", "A random 75 early fragments were searched again, about three times as hard and from another seed. In rev-vdW-DF2 that found a state over 0.1 eV lower (3% of a mean formation energy) in 6 of them, by at most 0.8 eV. The larger ones among them had had about 50 to 65 starts on PET-MAD, where later ones have 112."], "first_starts_that_became_something_else_on_PET-MAD": {"HfHCp(NH)* + Cl*": 1, "HfH(cyclo[CH(NH)CHCHCHCH])Cl*": 1, "HfH([CH]1[CH][CH]2[CH][NH]2[CH]1)Cl*": 1}, "formation_energy_eV": {"reaction": "Hf(solid) + 5 CH4(g) + HCl(g) + NH3(g) → HfHCp(NH)Cl* + 8.5 H2(g)", "rev-vdW-DF2": -0.58, "r²SCAN+rVV10": -0.67, "optB88-vdW": -1.03, "RPBE": 1.64, "range": "2.67 eV, 272% of their mean size (0.45 eV without RPBE)", "signs": "differ, but only by RPBE's"}, "in_rev-vdW-DF2": {"bonded": "Hf to 4 Hf and 1 N; Cl to 1 Hf; H to 1 Hf; N to 1 Hf", "bonds_to_the_slab_Å": {"Hf1–N(s)": [2.3], "Hf1–Hf(s)": [3.19, 3.2, 3.31, 3.43], "Cl12–Hf(s)": [2.59], "H13–Hf(s)": [1.94], "N14–Hf(s)": [2.04]}, "own_bonds_Å": {"Hf1–C2": 2.52, "Hf1–C4": 2.47, "C2–C4": 1.43, "Hf1–C6": 2.49, "C4–C6": 1.43, "Hf1–C8": 2.52, "C6–C8": 1.42, "Hf1–C10": 2.52, "C2–C10": 1.41, "C8–C10": 1.42, "Hf1–Cl12": 2.59, "Hf1–H13": 2.07, "Hf1–N14": 2.06}, "bader_charge_e": -1.05, "bader_charges_e": {"Hf1": 1.93, "C2": -0.13, "C4": -0.23, "C6": -0.13, "C8": -0.15, "C10": -0.15, "Cl12": -0.72, "N14": -1.43}, "work_function_eV": {"clean": 2.87, "with_it": 3.24}, "d_band_centre_of_the_bonded_atoms_when_clean_eV": 1.44, "largest_move_of_a_slab_atom_Å": 0.27, "wavenumbers_cm-1": "32 60 66 69 92 111 123 185 225 245 265 273 285 439 516 563 588 598 631 646 764 771 776 829 832 859 870 962 995 1000 1048 1054 1112 1243 1343 1358 1417 1421 1532 3075 3128 3136 3146 3153 3445", "poses_and_their_eV_above_it_on_the_structures_mesh": [["Hf to 4 Hf and 1 N; Cl to 1 Hf; H to 1 Hf; N to 1 Hf", 0.0], ["Hf to 3 Hf and 1 N; Cl to 1 Hf; H to 1 Hf; N to 1 Hf", 0.49]], "structure_Å": "Hf1 0.00 0.00 2.33; C2 0.66 -2.02 3.67; H3 0.30 -2.99 3.33; C4 1.85 -1.38 3.21; H5 2.64 -1.84 2.61; C6 1.94 -0.12 3.89; H7 2.74 0.61 3.76; C8 0.80 0.02 4.71; H9 0.56 0.88 5.33; C10 0.01 -1.16 4.57; H11 -0.95 -1.35 5.06; Cl12 -2.38 0.97 2.57; H13 -1.19 -1.64 1.88; N14 0.72 1.92 2.15; H15 1.18 2.42 2.91; Hf(s) 1.88 -0.96 -0.07; Hf(s) -1.22 -1.96 -0.03; Hf(s) 0.84 2.17 0.13; Hf(s) -2.26 1.12 -0.01; N(s) -0.20 0.12 0.03"}, "run_times": ["a search for a fragment's poses with the learned potential PET-MAD (95 atoms): 634 s on 16 vCPUs (AMD EPYC).", "relaxations with a learned potential, and not DFT (95 atoms): 32 s on one shared H100.", "rev-vdW-DF2 relaxation of a slab, 6 runs (80 to 95 atoms): 41 to 921 s each on 16 vCPUs (AMD EPYC, Intel Xeon).", "rev-vdW-DF2 single point on a slab, with a search for lower electronic states, 3 runs (80 to 95 atoms): 50 to 641 s each on 16 vCPUs (AMD EPYC, Intel Xeon).", "r²SCAN+rVV10 single point on a slab, with a search for lower electronic states, 2 runs (80 to 95 atoms): 178 to 185 s each on 16 vCPUs (AMD EPYC).", "optB88-vdW single point on a slab, with a search for lower electronic states, 2 runs (80 to 95 atoms): 68 to 280 s each on 16 vCPUs (AMD EPYC, Intel Xeon).", "RPBE single point on a slab, with a search for lower electronic states, 2 runs (80 to 95 atoms): 60 to 69 s each on 16 vCPUs (AMD EPYC).", "rev-vdW-DF2 force constants of an adsorbate by finite differences in the DFT code, 3 runs (95 atoms): 758 to 1,772 s each on 16 vCPUs (AMD EPYC, Intel Xeon)."]}